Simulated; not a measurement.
{"formula": "MnVO3", "space_group": "Cmcm", "property": "band gap", "method": {"name": "HSE06, without phonons or spin–orbit coupling", "program": "dft", "known_error": "In our tests on 44 magnetic insulators of 3d metals, HSE06 missed the measured gap, mostly an edge of absorption, by 0.7 eV on average, and was usually too wide."}, "notes": ["The least direct gap is taken within one spin.", "HSE06's band edges were sought on its k-mesh, at points where the ground state's bands lie at or near their edges, and where its own levels pointed to a narrower gap. So a place that symmetry doesn't fix is usually taken from those bands, and is only rough.", "Excitations within a partly filled d shell can absorb light far below this gap.", "Coordinates of k are in the reciprocal axes of the conventional cell.", "The remaining notes are on the crystal's structure and ground state.", "r²SCAN+U can choose the wrong magnetic order, or give one to a crystal that really has none."], "values": {"band_gap_eV": 3.34, "gap_type": "indirect", "valence_top_at": "zone-boundary point k = (0, 1, 0)", "conduction_bottom_at": "near k = (0.59, 0.01, 0)", "least_direct_gap_eV": 3.49, "least_direct_gap_at": "zone-boundary point k = (0, 1, 0)", "sizes_of_the_largest_moments_within_atomic_spheres_μB": {"Mn": 4.03, "V": 0.8}}, "structure": {"cell": {"a": 5.363, "b": 10.479, "c": 5.275}, "sites": [["Mn", "4c", 0, 0.0848, 0.25], ["V", "4c", 0, 0.4325, 0.25], ["O", "4c", 0, 0.2741, 0.25], ["O", "8e", 0.2676, 0, 0]], "relaxed_in": "r²SCAN+U (U = 1.7 eV on Mn and 1 eV on V)", "starting_structure": "a calculated one from the Alexandria database"}, "ground_state": {"method": "r²SCAN+U", "program": "dft", "energy_above_hull_meV_per_atom": 8, "band_gap_eV": 2.18, "magnetic_order": "ferromagnetic"}, "notes_on_the_results": {"notes": ["Both edges belong to the majority spin.", "The remaining notes are on the crystal's structure and ground state.", "The crystal's relaxation began in space group P-1 with 10 atoms in the primitive cell, and ended within 0.03 Å of the higher symmetry of space group Cmcm."]}, "run_times": {"this_property": ["HSE06 single point with band energies (10 atoms, 48 k-points, bands at 6 k-points, spin-polarised): 14 s on 16 vCPUs (AMD EPYC)."]}}